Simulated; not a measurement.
{"material": "amorphous SiO₂/largely crystalline HfO₂ with an oxide layer of 50% Gd and 50% Sc, at 3.6×10¹⁴ cations/cm²", "family": "thinner and thicker dipole layers between amorphous silica and largely crystalline hafnia", "design": {"dopant": "Gd", "codopant": "Sc", "share": 50, "cations": 4}, "added_cations_1e14_per_cm2": {"Gd": 1.81, "Sc": 1.81}, "method": "Learned potentials made this structure. NEP89 quenched the two films, and PET-MAD relaxed them, and then, with every mass set to 25 u, melted the middle of the stack at 5000 K, held it at 3200 K for 4.5 ps, cooled it to 1400 K in 9 ps and then to 100 K, and relaxed it. r²SCAN in VASP at 420 eV (PAW, Γ point, dipole correction) then relaxed it for up to 12 steps, towards 0.12 eV/Å. Atoms tagged 0 stayed where the potentials put them, and those tagged 2 moved as one body. A threshold shift is the vacuum step of a blank, which is the same stack with a layer of HfO₂, less this stack's. The learned potential is poor for open 4f shells, so it melted Y in place of Gd, and only the DFT relaxation tells the two apart. There Gd is trivalent, with its 4f electrons held in the core, so their levels are left out of the gap. Our DFT code has no PAW file of Eu, Gd or Yb with 4f in the core, so VASP calculated these cells. The undoped ones are our DFT code's. The blank's layer has as many cations as this one. What HSE06 adds to the blank is taken from a blank with eight. No cell was tested for whether bonds still join the silica to the hafnia.", "check_against_measurements": "At this dose the method failed its check. With La, Al and Y, mean shifts from the blank were 0.165 V off, where predicting no shift gives 0.166, though the three came out in the measured order. From the stack with no layer, which wasn't the check's zero, they were 0.05 V off. The measured values were interpolated or scaled from other doses, and the other elements and quantities are unchecked at this one. Measured with Gd alone, in other stacks: about −0.35 V from a cap of unknown dose, though +0.11 V without the gate's silicon overlayer (Caraveo-Frescas et al., Applied Physics Letters, 2012). Measured with Sc alone, in other stacks: −0.05 V for a whole film of its oxide, with fixed charge taken out (Adachi et al., ECS Transactions 11(4), 157, 2007).", "limits": "There is no silicon channel, gate metal or fixed charge, and the layer was put at the interface by hand. The potentials have no explicit long-range electrostatics. PET-MAD's energies favour large dipoles more than r²SCAN's do, so it probably exaggerates differences between layers. The slab's free faces can set its gap. The melt's height is fixed by an assumed volume for each oxide, which the added thickness mostly repeats.", "note": "This is one small glass. Its step scatters from glass to glass by 0.6 to 1.2 V, depending on the layer, so only the mean of many is a prediction. A state's shares are of its weight inside VASP's PAW spheres, and another division would give other shares.", "zero_of_the_shifts": "The blank only adds HfO₂ to HfO₂, which should shift nothing, yet its vacuum step lies 0.21 ± 0.05 V from that of the stack with no layer, for an unknown cause. So the zero of these shifts is unsure by about that much, and those from the blank were mostly more negative than the measured ones. This layer's mean shift is negative from the blank and positive from the stack with no layer, so the calculation doesn't show which way it moves a threshold.", "threshold_shift_of_all_cells_V": {"mean": -0.132, "standard_error": 0.083, "cells": 128, "mean_from_the_stack_with_no_layer": 0.081}, "r2SCAN": {"vacuum_step_hafnia_less_silica_eV": -0.528, "slab_gap_eV": 4.048, "highest_filled_state_shares": {"O": 0.94, "Si": 0.0, "Hf": 0.06, "Sc": 0.0, "Gd": 0.0}, "lowest_empty_state_shares": {"O": 0.09, "Si": 0.01, "Hf": 0.23, "Sc": 0.6, "Gd": 0.07}, "threshold_shift_V": -0.827, "largest_force_left_eV_per_angstrom": 0.092, "dopants": {"Gd": {"effective_coordination_number": 5.66, "oxygen_bond_angstrom": 2.337, "share_of_its_oxygens_on_Si": 0.33, "share_of_its_oxygens_on_Hf": 0.75}, "Sc": {"effective_coordination_number": 4.14, "oxygen_bond_angstrom": 2.03, "share_of_its_oxygens_on_Si": 0.5, "share_of_its_oxygens_on_Hf": 0.5}}, "Si_O_Si_bridges": 44, "oxygens_on_one_Si": 8, "O_O_bonds": 0}, "structure_from_the_learned_potentials": {"cell_angstrom": [10.5, 10.5, 28.0], "elements": "O O O O O O Si Si O Si Si O Si Si O O O Si O O O O O Si O Si O O O O O O Si O O Si Si Si O Si O O O O Si O O O Si O O Si Si Si O Si O O O Si O Si O O O Si O O O Si O O O Hf O Hf O O Hf O O O O O Hf Hf O O O O O O Hf O Hf O O O O Hf O O O O O O Hf Hf Hf Hf O O Hf O O O Hf Hf O O O Hf O O O Hf Hf Hf O Hf O O O Hf Hf O O Hf O O O O O Hf O O Sc O O O O Gd Gd Sc", "tags": "0100101101011100000011111000011001011101100101010000111000100011111111112112211222121222121121121111222111121211222221222121222221211211121121111111111111", "positions_angstrom": [[6.141, 8.973, 7.423], [1.981, 5.93, 14.751], [9.391, 1.949, 9.183], [10.166, 5.298, 6.377], [0.906, 7.645, 9.934], [6.963, 2.756, 8.536], [8.35, 3.205, 9.263], [1.838, 9.516, 12.582], [1.742, 6.793, 5.605], [4.218, 8.614, 10.569], [8.683, 5.002, 6.983], [8.901, 0.554, 11.295], [8.275, 3.749, 12.349], [5.381, 7.857, 15.12], [5.403, 3.307, 6.578], [3.148, 7.397, 7.782], [1.824, 9.548, 8.106], [3.17, 6.574, 6.377], [3.683, 3.306, 8.556], [4.172, 9.455, 9.172], [5.164, 8.851, 13.845], [7.582, 2.402, 12.961], [9.254, 6.803, 11.256], [3.656, 3.48, 10.161], [4.306, 6.999, 10.334], [0.199, 6.823, 6.127], [8.494, 9.266, 6.699], [4.538, 7.1, 5.649], [6.724, 8.22, 5.128], [3.41, 2.166, 11.067], [1.857, 3.426, 12.799], [7.877, 6.436, 6.762], [0.592, 8.653, 8.693], [2.408, 4.495, 10.448], [10.077, 9.801, 9.176], [9.032, 0.428, 9.673], [0.307, 7.244, 11.374], [6.27, 9.033, 12.69], [7.638, 0.006, 8.937], [7.742, 6.541, 11.73], [2.068, 9.082, 14.119], [3.407, 5.007, 6.629], [8.854, 4.558, 8.557], [1.082, 5.986, 12.098], [5.357, 8.448, 6.066], [7.598, 5.225, 12.734], [4.016, 9.436, 6.408], [3.69, 1.605, 13.699], [8.147, 7.855, 5.917], [7.968, 3.675, 6.298], [6.979, 1.038, 6.59], [7.304, 10.127, 7.411], [2.678, 1.926, 12.534], [5.329, 5.77, 10.019], [7.044, 10.381, 12.953], [4.506, 4.257, 7.544], [0.11, 7.644, 7.529], [5.345, 5.358, 8.458], [7.316, 7.76, 12.714], [3.329, 9.028, 7.857], [9.567, 7.525, 5.149], [6.842, 2.643, 6.926], [8.078, 3.615, 10.774], [9.198, 0.866, 14.072], [5.594, 9.093, 11.247], [8.273, 0.882, 12.764], [4.972, 4.318, 10.674], [2.971, 8.964, 11.544], [6.791, 6.304, 10.47], [2.29, 4.876, 12.006], [0.47, 8.589, 12.294], [1.666, 0.624, 12.35], [10.298, 3.531, 22.87], [3.156, 9.217, 17.353], [10.134, 7.704, 18.694], [10.297, 10.222, 21.345], [5.047, 9.104, 21.058], [8.205, 2.844, 17.714], [5.032, 6.675, 18.812], [5.046, 6.382, 20.858], [5.048, 3.852, 21.048], [6.795, 3.532, 22.868], [3.044, 10.176, 19.185], [8.547, 9.107, 21.052], [3.371, 4.062, 17.642], [6.797, 4.97, 21.339], [10.299, 6.338, 22.81], [10.295, 1.088, 22.822], [4.899, 10.092, 16.936], [1.546, 9.102, 21.053], [10.167, 5.248, 19.256], [3.273, 7.67, 18.713], [1.546, 7.63, 22.442], [6.858, 8.218, 15.776], [1.072, 7.595, 15.015], [8.548, 3.857, 21.056], [8.709, 0.409, 16.839], [3.612, 5.337, 12.748], [8.481, 5.57, 17.166], [6.854, 9.905, 17.058], [5.054, 1.131, 20.861], [8.547, 6.384, 20.856], [3.294, 8.778, 22.872], [6.729, 7.828, 18.425], [3.39, 5.285, 19.255], [2.31, 0.479, 16.814], [6.592, 4.063, 17.438], [1.547, 2.383, 22.447], [8.444, 6.763, 18.832], [5.046, 7.631, 22.445], [1.416, 5.078, 17.391], [6.551, 1.046, 15.699], [10.299, 4.968, 21.339], [3.297, 6.335, 22.814], [1.551, 6.379, 20.856], [10.295, 8.779, 22.869], [3.297, 10.216, 21.344], [1.653, 1.058, 18.7], [6.796, 6.338, 22.813], [6.797, 8.78, 22.871], [8.548, 1.136, 20.861], [10.09, 4.083, 17.59], [1.549, 3.85, 21.052], [1.452, 7.977, 16.886], [3.298, 3.529, 22.869], [3.298, 4.968, 21.339], [8.546, 7.634, 22.441], [5.048, 2.384, 22.443], [3.299, 1.087, 22.813], [8.844, 1.116, 18.765], [1.543, 1.13, 20.864], [6.756, 5.226, 19.199], [7.135, 0.012, 18.961], [6.797, 10.222, 21.346], [8.297, 1.989, 15.521], [10.381, 10.461, 19.232], [5.026, 5.459, 17.19], [8.547, 2.384, 22.448], [10.017, 3.441, 15.652], [0.034, 2.401, 18.471], [6.801, 1.089, 22.821], [9.931, 6.449, 14.638], [2.731, 2.644, 18.715], [1.36, 6.694, 18.7], [9.743, 3.88, 12.897], [5.105, 2.828, 17.486], [0.426, 4.538, 14.269], [4.054, 7.788, 16.009], [5.648, 6.344, 14.57], [7.183, 3.891, 15.494], [3.38, 3.662, 15.637], [4.297, 1.503, 15.755], [7.799, 6.02, 15.029], [3.889, 5.326, 14.682]]}, "structure_after_r2SCAN": {"cell_angstrom": [10.5, 10.5, 28.0], "elements": "O O O O O O Si Si O Si Si O Si Si O O O Si O O O O O Si O Si O O O O O O Si O O Si Si Si O Si O O O O Si O O O Si O O Si Si Si O Si O O O Si O Si O O O Si O O O Si O O O Hf O Hf O O Hf O O O O O Hf Hf O O O O O O Hf O Hf O O O O Hf O O O O O O Hf Hf Hf Hf O O Hf O O O Hf Hf O O O Hf O O O Hf Hf Hf O Hf O O O Hf Hf O O Hf O O O O O Hf O O Sc O O O O Gd Gd Sc", "tags": "0100101101011100000011111000011001011101100101010000111000100011111111112112211222121222121121121111222111121211222221222121222221211211121121111111111111", "positions_angstrom": [[6.141, 8.973, 7.423], [2.096, 5.717, 14.818], [9.391, 1.949, 9.183], [10.166, 5.298, 6.377], [0.901, 7.602, 9.898], [6.963, 2.756, 8.536], [8.358, 3.211, 9.276], [1.809, 9.472, 12.598], [1.742, 6.793, 5.605], [4.216, 8.62, 10.586], [8.683, 5.002, 6.983], [8.865, 0.554, 11.315], [8.264, 3.746, 12.379], [5.338, 7.789, 15.204], [5.403, 3.307, 6.578], [3.148, 7.397, 7.782], [1.824, 9.548, 8.106], [3.17, 6.574, 6.377], [3.683, 3.306, 8.556], [4.172, 9.455, 9.172], [5.173, 8.767, 13.901], [7.457, 2.403, 12.807], [9.257, 6.781, 11.283], [3.641, 3.469, 10.171], [4.313, 7.004, 10.334], [0.199, 6.823, 6.127], [8.494, 9.266, 6.699], [4.538, 7.1, 5.649], [6.724, 8.22, 5.128], [3.411, 2.165, 11.105], [1.846, 3.41, 12.833], [7.877, 6.436, 6.762], [0.592, 8.653, 8.693], [2.378, 4.465, 10.466], [10.077, 9.801, 9.176], [9.029, 0.427, 9.693], [0.305, 7.257, 11.36], [6.259, 9.002, 12.737], [7.638, 0.006, 8.937], [7.742, 6.524, 11.754], [1.972, 8.923, 14.112], [3.407, 5.007, 6.629], [8.854, 4.558, 8.557], [1.11, 6.032, 12.11], [5.357, 8.448, 6.066], [7.586, 5.219, 12.767], [4.016, 9.436, 6.408], [3.727, 1.658, 13.771], [8.147, 7.855, 5.917], [7.968, 3.675, 6.298], [6.979, 1.038, 6.59], [7.304, 10.127, 7.411], [2.708, 1.915, 12.588], [5.328, 5.77, 10.025], [7.042, 10.344, 13.022], [4.506, 4.257, 7.544], [0.11, 7.644, 7.529], [5.345, 5.358, 8.458], [7.31, 7.736, 12.739], [3.329, 9.028, 7.857], [9.567, 7.525, 5.149], [6.842, 2.643, 6.926], [8.208, 3.692, 10.783], [9.095, 0.993, 14.112], [5.583, 9.096, 11.289], [8.197, 0.92, 12.777], [4.966, 4.311, 10.661], [2.97, 8.951, 11.565], [6.792, 6.289, 10.488], [2.266, 4.87, 12.024], [0.426, 8.668, 12.16], [1.711, 0.601, 12.443], [10.308, 3.451, 23.03], [3.17, 9.139, 17.552], [10.179, 7.584, 18.872], [10.306, 10.142, 21.505], [5.057, 9.023, 21.218], [8.202, 2.778, 17.903], [5.083, 6.587, 18.996], [5.056, 6.301, 21.019], [5.057, 3.772, 21.209], [6.805, 3.452, 23.028], [3.035, 10.097, 19.36], [8.556, 9.027, 21.212], [3.399, 4.006, 17.777], [6.806, 4.89, 21.499], [10.309, 6.258, 22.97], [10.304, 1.008, 22.982], [4.909, 10.0, 17.141], [1.556, 9.022, 21.213], [10.169, 5.146, 19.421], [3.345, 7.574, 18.865], [1.556, 7.549, 22.602], [6.792, 8.161, 15.915], [1.28, 7.41, 15.206], [8.558, 3.776, 21.216], [8.714, 0.332, 17.007], [3.634, 5.282, 12.721], [8.487, 5.487, 17.318], [6.848, 9.824, 17.234], [5.064, 1.05, 21.021], [8.557, 6.304, 21.016], [3.304, 8.698, 23.032], [6.77, 7.736, 18.605], [3.398, 5.19, 19.411], [2.26, 0.333, 16.984], [6.622, 4.03, 17.582], [1.557, 2.302, 22.607], [8.487, 6.668, 19.004], [5.056, 7.551, 22.605], [1.422, 4.991, 17.544], [6.558, 0.961, 15.872], [10.309, 4.888, 21.499], [3.307, 6.255, 22.974], [1.561, 6.299, 21.016], [10.305, 8.699, 23.029], [3.306, 10.136, 21.504], [1.638, 0.963, 18.866], [6.806, 6.258, 22.973], [6.807, 8.7, 23.031], [8.558, 1.056, 21.021], [10.102, 3.994, 17.77], [1.558, 3.769, 21.212], [1.517, 7.838, 17.088], [3.308, 3.449, 23.029], [3.308, 4.888, 21.499], [8.556, 7.554, 22.601], [5.058, 2.304, 22.603], [3.309, 1.007, 22.974], [8.845, 1.043, 18.942], [1.553, 1.049, 21.024], [6.781, 5.141, 19.366], [7.143, -0.067, 19.12], [6.807, 10.142, 21.506], [8.306, 1.905, 15.727], [10.37, 10.384, 19.404], [5.067, 5.419, 17.352], [8.557, 2.304, 22.608], [10.041, 3.333, 15.841], [0.03, 2.307, 18.633], [6.811, 1.009, 22.981], [10.086, 6.364, 14.849], [2.722, 2.541, 18.744], [1.413, 6.588, 18.866], [9.674, 3.857, 13.086], [5.137, 2.801, 17.617], [0.48, 4.385, 14.433], [3.953, 7.811, 16.022], [5.64, 6.262, 14.697], [7.22, 3.804, 15.632], [3.384, 3.55, 15.787], [4.277, 1.423, 15.908], [7.869, 5.961, 15.145], [3.978, 5.075, 14.639]]}, "run_times": ["melt and quench of 2 cells with the learned potential PET-MAD, 64 runs (154 atoms): 2,725 to 5,747 s each on 4 vCPUs (AMD EPYC, Intel Xeon).", "r²SCAN relaxation in VASP, 128 runs (154 atoms): 889 to 4,118 s each on 16 vCPUs (AMD EPYC, Intel Xeon).", "HSE06 single point in VASP, 4 runs (154 atoms): 1,072 to 1,148 s each on 16 vCPUs (AMD EPYC, Intel Xeon)."]}